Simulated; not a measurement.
{"formula": "LaGe3", "space_group": "R-3m", "property": "orbital make-up of the electronic states", "method": {"name": "r²SCAN, with Löwdin's projections of the states", "program": "our DFT code", "known_error": "In our tests on 61 crystals, our DFT code and VASP agreed within 0.05 eV on a centre and 1 point on a share nine times in ten, but another choice of orbitals often changes a share by 10 to 60% of itself, and typically moves a centre by 0.1 eV, or by 0.3 for an early metal's d and 0.7 for a metal's p."}, "notes": ["Our DFT code projects the states on free atoms' orbitals, made orthogonal by Löwdin's method, and our own script averages over energy, so counts and shares are approximate.", "A shell's centre is the mean energy of the middle 80% of its filled states, over all its element's atoms, and its marks are the means around their 10% and 90% points. Its count includes its share of the bonds, so a formally empty shell has one too.", "Energies are from the Fermi level, and states are counted down to −12 eV, or −17 for La 5d, Ge 4s and Ge 4p. A shell may have gaps between its marks, so its centre is a mean and needn't be a level. Weight in a distant band can pull a mark far out, and the centre too.", "Densities of states are of both spins, and are converged to about 5%, except beside narrow peaks and in dips. Those at the Fermi level are averaged over about 0.1 eV, so beside a steep edge they take in its tail.", "The rest of the states lies in shells that aren't named, such as most elements' outer s, or in no orbital, as between the atoms. Most metals' empty p shells aren't projected on, so their neighbours' counts and shares take in part of that weight.", "The d shell of La is wide enough to take in part of the neighbours' states, so its weight in the filled states and at the Fermi level can be too high.", "The f shell of La is empty in the free atom, so its count is mixed in from other states, and its weight in the filled states and at the Fermi level depends much on the projection."], "caution": "The crystal's structure or ground state is in some doubt; see the notes after the results.", "structure": {"cell": {"a": 6.425, "c": 22.12}, "sites": [["La", "3a", 0, 0, 0], ["La", "6c", 0, 0, 0.2167], ["Ge", "9e", 0.5, 0, 0], ["Ge", "18h", 0.1361, 0.8639, 0.5575]], "relaxed_in": "r²SCAN", "starting_structure": "a calculated one from the Open Quantum Materials Database"}, "values": {"filled_shells": {"La 5d": {"electrons_per_atom": 2.2, "centre_eV": -3.3, "lower_mark_eV": -8.5, "upper_mark_eV": -0.6}, "La 4f": {"electrons_per_atom": 0.2, "centre_eV": -1.4, "lower_mark_eV": -5.1, "upper_mark_eV": -0.2}, "Ge 4s": {"electrons_per_atom": 1.5, "centre_eV": -8.09, "lower_mark_eV": -11.5, "upper_mark_eV": -3.4}, "Ge 4p": {"electrons_per_atom": 2.5, "centre_eV": -3.24, "lower_mark_eV": -8.6, "upper_mark_eV": -0.8}}, "states_at_the_fermi_level_per_eV_per_atom": 0.43, "mean_states_per_eV_per_atom_in_ranges_from_the_fermi_level": {"−1.5 to 0 eV": 0.4, "−0.3 to 0 eV": 0.39, "0 to 0.3 eV": 0.45, "0 to 1.5 eV": 0.52}, "shares_at_the_fermi_level_percent": {"Ge 4p": 56, "La 5d": 21, "La 4f": 10, "Ge 4s": 9, "the rest": 3}, "states_at_the_fermi_level_per_eV_per_atom_of_its_element": {"La 5d": 0.36, "La 4f": 0.17, "Ge 4s": 0.051, "Ge 4p": 0.32}}, "ground_state": {"method": "r²SCAN", "program": "our DFT code", "energy_above_hull_meV_per_atom": 101, "magnetic_order": "none"}, "notes_on_the_results": {"notes": ["Within 1.5 eV of the Fermi level the density of states, per eV and atom and averaged over about 0.1 eV, is highest (0.63) at +1.00 eV. Within 1.5 eV of the Fermi level it is lowest (0.32) at the lower end of that range.", "The remaining notes are on the crystal's structure and ground state.", "Another structure of this formula, one built by analogy in space group Cmcm, lies 22 meV per atom below the crystal."]}, "run_times": {"this_property": ["Our DFT code, r²SCAN single point with density of states (12 atoms, 7×7×7 k-mesh, 12×12×12 k-mesh for the density of states): 26 s on 16 vCPUs (AMD EPYC)."]}}